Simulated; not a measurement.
{"formula": "Mn2FeAl", "space_group": "Imm2", "property": "surface energy and work function", "of": {"face": "(0 1 1)", "terminations": ["half a plane of Mn, with Mn at 0.89 Å and Fe at 1.74 Å beneath it as cut", "half a plane of Mn, with Al at 0.90 Å beneath it as cut"]}, "method": {"name": "r²SCAN on a slab", "program": "dft", "known_error": "In our r²SCAN tests on four faces of Fe and Ni, work functions were 0.25 to 1.0 eV too low, and Fe's mean surface energy matched measurement; other magnets' are untested."}, "notes": ["The slab was started in the crystal's magnetic order, and no other was tried at the face.", "The surface stress is rough: in our test on one face of a metal, it went from 0.8 to 1.9 N/m with the mesh and the thickness.", "The moments are sizes, for each element's outermost atoms, however deep those lie. Each is within a sphere whose radius is about 0.4 of its atom's shortest bond, so a change in that bond at the face changes the value by that alone.", "The cut leaves half of one plane on each side, and a face that ends in a whole plane can have very different values.", "The cut breaks 27.3 Mn–Al (2.58 to 2.73 Å), 20.4 Mn–Fe (2.63 to 2.80 Å), 13.6 Mn–Mn (2.56 to 2.75 Å) and 6.8 Fe–Al (2.73 Å) bonds per nm², for the two new faces together.", "The slab's two sides differ, so its energy and stress are their means, and any pair of numbers is in the order of the terminations.", "The slab is bare and stoichiometric. A learned potential (PET-OMat) chose its cut and starting positions, from which r²SCAN relaxed it, with its middle held. A reconstruction may have been missed, and no other thickness was tried.", "The remaining notes are on the crystal's structure and ground state.", "r²SCAN puts the magnetic metals Cr, Fe and Co too low in energy beside many of their compounds, so one that has been made can seem unstable, most of all where that element is among its competing phases.", "r²SCAN can give a metal moments that are too large, or that the real one lacks, and can choose the wrong order.", "r²SCAN's large moments on Mn made several metals' volumes over 5% too large in our tests."], "values": {"mean_surface_energy_J_per_m2": 2.13, "work_function_eV": [3.81, 3.84], "mean_tensile_surface_stress_averaged_over_directions_N_per_m": 1.3, "outer_atoms_move_out_from_slab_middle_A": [{"Mn": 0.01}, {"Mn": 0.02}], "moment_within_spheres_of_topmost_atoms_μB": [{"Mn": 3.97, "Fe": 2.42}, {"Mn": 3.97, "Fe": 2.54}], "their_moment_within_spheres_in_the_crystal_μB": [{"Mn": 3.22, "Fe": 2.27}, {"Mn": 3.22, "Fe": 2.27}]}, "structure": {"cell": {"a": 3.42, "b": 3.987, "c": 7.6}, "sites": [["Mn", "2a", 0, 0, 0], ["Mn", "2b", 0, 0.5, 0.2493], ["Fe", "2a", 0, 0, 0.5086], ["Al", "2b", 0, 0.5, 0.7543]], "relaxed_in": "r²SCAN", "starting_structure": "a calculated one from the Alexandria database", "slab": {"atoms": 24, "thickness_A": 10.6, "surface_cell": {"a": 3.42, "b": 8.58, "gamma": 90.0}}}, "ground_state": {"method": "r²SCAN", "program": "dft", "energy_above_hull_meV_per_atom": 25, "magnetic_order": "antiferromagnetic"}, "notes_on_the_results": {"notes": ["Another cut of this face gives 2.15 J/m², as the mean of its two sides.", "The remaining notes are on the crystal's structure and ground state.", "The crystal's relaxation began in space group F-43m with 4 atoms in the primitive cell, and didn't keep that symmetry."]}, "run_times": {"this_property": ["The learned potential PET-OMat, first guess at the structure, which DFT may not use (8 atoms): 9 s on 4 vCPUs (AMD EPYC).", "The learned potential PET-OMat, screening and relaxations of candidate slabs, 3 runs (at most 96 atoms): from 37 s (1 face) to 81 s (13 faces) on 16 vCPUs, summing to 2.7 min.", "r²SCAN relaxation in a fixed cell (40 atoms, 28 k-points, spin-polarised, cell with vacuum, 5 steps): 3.4 min on 16 vCPUs (Intel Xeon).", "r²SCAN single point, 2 runs (spin-polarised): 5 s (8 atoms, 2,046 k-points) and 7 s (40 atoms, 66 k-points, cell with vacuum) on one H100 GPU.", "r²SCAN single point (8 atoms, 2,016 k-points, spin-polarised): 42 s on 4 vCPUs (AMD EPYC 9R45).", "r²SCAN relaxation in a fixed cell, 3 runs (spin-polarised, cell with vacuum, 5 steps): from 44 s (16 atoms, 110 k-points) to 80 s (24 atoms, 55 k-points) on 16 vCPUs (AMD EPYC), summing to 2.9 min.", "r²SCAN single point, 4 runs (spin-polarised): from 34 s (8 atoms, 2,128 k-points) to 1.8 min (24 atoms, 112 k-points, cell with vacuum) on 16 vCPUs (AMD EPYC), summing to 4.3 min.", "Together these used 3.6 vCPU-hours and 12 s of an H100.", "These runs were for 4 cuts of its faces together."]}}